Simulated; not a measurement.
{"formula": "VCoGa", "space_group": "P-62m", "property": "altermagnetism and spin splitting", "method": {"name": "r²SCAN", "program": "dft", "known_error": "Its classing of a given order agreed with a second analysis for all 137 antiferromagnets in our tests, so it is as sure as the calculated order and structure."}, "notes": ["The remaining notes are on the crystal's structure and ground state.", "r²SCAN puts the magnetic metals Cr, Fe and Co too low in energy beside many of their compounds, so one that has been made can seem unstable, most of all where that element is among its competing phases."], "caution": "The crystal's structure or ground state is in some doubt; see the notes after the results.", "structure": {"cell": {"a": 6.927, "c": 2.665}, "sites": [["V", "3f", 0.3654, 0, 0], ["Co", "1a", 0, 0, 0], ["Co", "2d", "1/3", "2/3", 0.5], ["Ga", "3g", 0.7013, 0, 0.5]], "relaxed_in": "r²SCAN", "starting_structure": "a calculated one from the Alexandria database"}, "values": {"is_altermagnet": false, "largest_spin_moment_within_a_sphere_μB": 0.71}, "ground_state": {"method": "r²SCAN", "program": "dft", "energy_above_hull_meV_per_atom": 94, "magnetic_order": "antiferromagnetic"}, "notes_on_the_results": {"notes": ["In the calculated order, spins are opposed in all of the Co1–V pairs at 2.53 Å and in all of the Co1–Co1 pairs at 2.67 Å. An element's sites are numbered as they come in the structure. The real crystal's pattern can be another.", "It isn't an altermagnet, since a translation takes one spin's atoms to the other's, which makes the two spins' bands the same at every k-point. None of the orders that were searched is one.", "The remaining notes are on the crystal's structure and ground state.", "DFT often gives a metal weak moments that the real one lacks, so this one's may not be real."]}}